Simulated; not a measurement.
{"formula": "Ca2ZnO3", "space_group": "Cmc2_1", "property": "point defect", "of": {"defect": "interstitial H"}, "method": {"name": "HSE06 supercell at one k-point, with the atoms held where r²SCAN left them after a search in PBEsol, and corrected for its size", "program": "VASP 6.6.1, with our DFT code for the band gap and the permittivities, and pydefect 0.10.1 for the correction", "known_error": "Hydrogen's levels were 0.09 eV from measured ones on average in eight semiconductors, though in wide gaps it came out deep where a shallow state is also seen."}, "notes": ["Charges from +1 to −1 were calculated, in a supercell of 72 atoms whose images lie 9.7 Å apart. There, at one mean-value k-point, away from Γ, VASP relaxed twelve defect structures with PBEsol, and then, with r²SCAN, the best at each charge that the defect held. A relaxation stops, often at its first step in the second functional, once it is predicted to gain under 4 meV more in the first or 8 meV in the second, and that gain is counted. One that runs out of steps may have up to 50 meV left. The size correction (after Kumagai and Oba) uses a static permittivity of 7.1 to 13.7 by axis.", "Only its likeliest places were calculated, so a lower one may have been missed. Only the nearest neighbours are listed, so longer bonds may be left out.", "The remaining notes are on the crystal's structure and ground state.", "The gap in r²SCAN is typically 20 to 30% too narrow, by our tests."], "caution": "Some of these results are doubtful; see the notes after them.", "values": {"host_band_gap_eV": 4.07, "stable_charges": [1, -1], "transition_levels": [{"charges": "+1/-1", "above_valence_band_eV": 3.38, "below_conduction_band_eV": 0.69}]}, "structure": {"cell": {"a": 11.246, "b": 6.483, "c": 4.83}, "sites": [["Ca", "8b", 0.1601, 0.1772, 0], ["Zn", "4a", 0, 0.3382, 0.4701], ["O", "4a", 0, 0.3683, 0.051], ["O", "8b", 0.1536, 0.1766, 0.5095]], "relaxed_in": "r²SCAN", "starting_structure": "a calculated one from the Alexandria database"}, "ground_state": {"method": "r²SCAN", "program": "our DFT code", "energy_above_hull_meV_per_atom": 100, "magnetic_order": "none"}, "notes_on_the_results": {"notes": ["VASP then ran HSE06 on three of the defect's structures and on the perfect cell, with the atoms held. Those are the states that were stable in r²SCAN or might become so, and the hybrid hasn't tested any other charge. The valence-band top is the perfect cell's highest level, moved by r²SCAN's step from its k-point to the true top, and the gap of 4.1 eV is HSE06's by our DFT code.", "As the Fermi level rises through the gap, the defect's charge goes from +1 to −1. (+1/−1) lies 3.38 eV above the valence-band top and 0.69 eV below the conduction-band bottom. It takes more than one electron at once (negative U), and there the charge 0 lies 0.62 eV higher by a hydrogen-like estimate.", "Counting from the valence-band top, the study from r²SCAN's energies, in the same gap, has (+1/−1) at 3.27 eV.", "At a charge of +1, it has 1 O at 1.01 Å. At a charge of −1, it has 4 Ca at 2.31 to 2.38 Å, 2 Zn at 2.41 to 2.46 Å and 6 O at 2.53 to 2.82 Å.", "HSE06 often makes so wide a gap too narrow, by a few tenths of an eV or, in the widest, by over 2 eV, so levels may lie further from one edge or both than is given, and one just inside the true gap may be missed.", "Another form of this crystal is 2 meV per atom lower, so this one may be unstable to a distortion that this supercell can't hold."]}, "run_times": {"this_property": ["Our DFT code, r²SCAN single point (12 atoms, 48 k-points): 9 s on 4 vCPUs (AMD EPYC).", "Our DFT code, HSE06 single point with band energies (12 atoms, 48 k-points, bands at 1 k-point): 50 s on 16 vCPUs (AMD EPYC).", "Our DFT code, r²SCAN single point with band energies (12 atoms, 150 k-points, bands at 4 k-points): 14 s on 4 vCPUs (AMD EPYC).", "Our DFT code, r²SCAN DFPT Γ-point phonons, permittivity and Born charges with their ground state (12 atoms, 48 k-points, further k-points of its own for the field's response): 32 s on 16 vCPUs (AMD EPYC).", "pydefect, finite-size charge corrections, 14 runs: 2 to 3 s each on 4 vCPUs (AMD EPYC), summing to 33 s.", "Its runs, timed or not, include those on the perfect crystal, and the semilocal search for the defect's structures."]}}